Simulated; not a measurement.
{"formula": "Rb2BaNp2O7", "space_group": "I4/mmm", "property": "relaxed structure and formation energy", "method": {"name": "r²SCAN+U (U = 1 eV on Np)", "program": "dft", "known_error": "On 18 oxides and halides of Np and Pu in our tests, each left out of the fit of its elements' energies, it missed measured formation enthalpies by 0.04 eV per atom on average, but, partly against estimated enthalpies, it put some halides 0.05 to 0.27 too low."}, "notes": ["A learned potential took the relaxation's first steps, and DFT finished it. No distortion of lower symmetry was looked for, except any that an order of spins or orbitals brings, so the crystal may be unstable against one.", "The values with spin–orbit coupling rest on a further run, with no atom moved and the spins started along c. All the others leave it out.", "The hull is built from a list of measured and predicted phases of these elements, in the same method. Most of those were relaxed by a learned potential and then loosely by DFT, which in a few left the potential's cell as it was.", "The energies of the metals with a U, and of O₂, F₂ and Cl₂, each have a shift that is fitted to measured formation enthalpies.", "A label such as O1 counts that element's sites, in the structure's order.", "The formation energy is relative to bcc Rb, bcc Ba, Np's fitted energy and O₂'s fitted energy.", "Our list of phases has no other structure of this formula, so none was compared.", "The moments on neptunium are the spins alone, without the orbital moment, which opposes the spin and is usually as large or larger. The real moments on neptunium, and their order, may be quite different, or they may vanish.", "Neptunium has no stable isotope, so this crystal is radioactive.", "Its gap is called direct or indirect in the zone of the magnetic cell, which is twice as large as the crystal's primitive cell and folds its bands.", "The formation energy isn't corrected for spin–orbit coupling.", "In our tests on NpO₂ and PuO₂, the gap in r²SCAN+U was 0.9 to 1.4 eV too narrow (against the measured gaps in McCleskey et al., J. Appl. Phys. 113, 013515, 2013).", "With spin–orbit coupling a gap in r²SCAN+U is usually too narrow, so it needn't be nearer the real one than the gap without.", "r²SCAN+U can choose the wrong magnetic order, or give one to a crystal that really has none."], "caution": "Some of these results are doubtful; see the notes after them.", "values": {"formation_energy_eV_per_atom": -2.972, "energy_above_hull_meV_per_atom": 12, "band_gap_eV": 1.29, "gap_is_direct": false, "least_direct_gap_eV": 1.6, "density_g_per_cm3": 6.84, "volume_Å3_per_atom": 18.08, "magnetic_order": "antiferromagnetic", "kind_of_order_is_decided_in_this_method": true, "net_moment_μB_per_formula_unit": 0.0, "band_gap_with_spin_orbit_eV": 1.0, "dimensions_of_bonding": 3, "is_polar": false, "nearest_neighbours_Å": {"Np–O": 1.96, "Rb–O": 2.85, "Ba–O": 2.94}, "neighbours": {"Rb": "9 O (1 at 2.85, 4 at 3.11 and 4 at 3.20 Å)", "Ba": "12 O (8 at 2.94 and 4 at 3.11 Å) [BaO₁₂ cuboctahedron]", "Np": "6 O (1 at 1.96, 1 at 2.16 and 4 at 2.21 Å) [NpO₆ octahedron, uneven bonds, angles 85 to 95°]", "O1": "2 Np at 2.16 Å (180° apart) and 4 Ba at 3.11 Å", "O2": "1 Np at 1.96 Å and 5 Rb (1 at 2.85 and 4 at 3.11 Å)", "O3": "2 Np at 2.21 Å (170° apart), 2 Ba at 2.94 Å and 2 Rb at 3.20 Å"}, "shortest_distances_of_other_pairs_Å": {"Rb–Np": 3.76, "Ba–Np": 3.78}, "lowest_mixture_of_other_formulas": [{"formula": "Rb2NpO4", "space_group": "I4/mmm", "share_of_atoms": 0.583, "formation_energy_eV_per_atom": -2.655, "structure_is_from": "the Materials Project"}, {"formula": "BaNpO3", "space_group": "Pnma", "share_of_atoms": 0.417, "formation_energy_eV_per_atom": -3.444, "structure_is_by_analogy": true}], "energy_above_that_mixture_meV_per_atom": 12}, "structure": {"cell": {"a": 4.392, "c": 22.499}, "sites": [["Rb", "4e", 0, 0, 0.1904], ["Ba", "2a", 0, 0, 0], ["Np", "4e", 0, 0, 0.4042], ["O", "2b", 0, 0, 0.5], ["O", "4e", 0, 0, 0.3173], ["O", "8g", 0, 0.5, 0.0869]], "relaxed_in": "r²SCAN+U (U = 1 eV on Np)", "before_relaxation": {"source": "a calculated one from the Alexandria database", "space_group": "I4/mmm", "cell": {"a": 4.383, "c": 22.955}, "sites": [["Rb", "4e", 0, 0, 0.1916], ["Ba", "2a", 0, 0, 0], ["Np", "4e", 0, 0, 0.4049], ["O", "2b", 0, 0, 0.5], ["O", "4e", 0, 0, 0.3187], ["O", "8g", 0, 0.5, 0.0872]]}}, "notes_on_the_results": {"notes": ["Through its 12 O, Ba shares faces with 4 Ba and 8 Np, and corners with 4 Ba. Through its 6 O, Np shares faces with 4 Ba, and corners with 5 Np (Np–O–Np 170 to 180°). That count leaves out Rb.", "An order of the f orbitals strains the crystal by up to 0.2% and shifts atoms by up to 0.05 Å, which is averaged out in the structure that is given.", "Occupations of the f shells' natural orbitals, out of 1 for each spin, with U = 1 eV on Np: Np, majority 0.99 × 2, 0.38, 0.22, 0.18, 0.10 × 2 and minority 0.22, 0.16, 0.15, 0.09, 0.08, 0.05, 0.00. These 5f orbitals are found without spin–orbit coupling, which would mix them, so the real states are combinations of them.", "The electrons with a U may settle in several states, and this is the lowest that a search found in this cell. The orbitals with a U have less symmetry than the starting structure, and the atoms were free to follow."]}, "run_times": {"relaxation_and_ground_state": ["The learned potential PET-OMat, first guess at the structure, which DFT may not use (12 atoms): 7 s on 4 vCPUs (AMD EPYC).", "r²SCAN+U single point, 13 runs: from 21 s (12 atoms, 49 k-points, light settings) to 1.9 min (12 atoms, 49 k-points, spin-polarised) on 4 vCPUs (Intel Xeon), summing to 15 min.", "r²SCAN+U single point, 11 runs (spin-polarised): from 9 s (12 atoms, 49 k-points) to 62 s (24 atoms, 36 k-points, light settings) on 16 vCPUs, summing to 5.8 min.", "r²SCAN+U search for the lowest filling of the orbitals, 3 runs (spin-polarised, light settings): from 46 s (12 atoms, 20 k-points) to 3.3 min (12 atoms, 25 k-points) on 4 vCPUs (Intel Xeon), summing to 5.3 min.", "r²SCAN+U relaxation (12 atoms, 49 k-points, spin-polarised, 9 steps): 8.4 min on 4 vCPUs (Intel Xeon).", "r²SCAN+U relaxation, 4 runs (spin-polarised): from 46 s (12 atoms, 49 k-points, 5 steps) to 9.2 min (24 atoms, 100 k-points, 4 steps) on 16 vCPUs, summing to 12 min.", "r²SCAN+U single point with band energies, 3 runs (24 atoms, spin-polarised): from 23 s (25 k-points, bands at 14 k-points) to 3.4 min (100 k-points, bands at 61 k-points) on 16 vCPUs, summing to 4.8 min.", "r²SCAN+U+SOC single point with band energies, 2 runs (24 atoms, 25 k-points): 2.3 min (bands at 14 k-points) and 38 min (with a search for the band edges over many further k-points) on 16 vCPUs.", "Together these used 19 vCPU-hours."]}}